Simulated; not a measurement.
{"formula": "Ag9In2Ga", "space_group": "P4/mmm", "property": "Bader charges", "method": {"name": "r²SCAN, with Bader's analysis of the density", "program": "our DFT code", "known_error": "In our tests on over 100 crystals, our DFT code's and VASP's mean charges of an element differed by 0.01 e in the median, and by about 0.3 e at most, in perchlorates, where our DFT code's match a calculation with all the electrons."}, "notes": ["Sites are numbered by element in the order of the structure's list, and are given only where an element's atoms differ by 0.05 e or more.", "A Bader charge is not an oxidation state: in a salt it's usually smaller, and in an alloy it also counts how the atoms share the space.", "Our own script averages the atoms' charges, and gives any maximum of the density on a bond between two like atoms of a non-metal or metalloid to those atoms.", "Electrons between the atoms, as in an electride, count as an atom's unless the density has a maximum there."], "values": {"mean_charges_e": {"Ag": -0.13, "In": 0.44, "Ga": 0.25}, "charges_of_unlike_sites_e": {"Ag1": -0.08, "Ag2": -0.14, "Ag3": -0.16, "Ag4": -0.12}, "mean_basin_volumes_Å3": {"Ag": 18.0, "In": 18.3, "Ga": 15.8}}, "structure": {"cell": {"a": 4.136, "c": 12.545}, "sites": [["Ag", "1a", 0, 0, 0], ["Ag", "2e", 0, 0.5, 0.5], ["Ag", "2g", 0, 0, 0.3292], ["Ag", "4i", 0, 0.5, 0.1594], ["In", "2h", 0.5, 0.5, 0.3302], ["Ga", "1c", 0.5, 0.5, 0]], "relaxed_in": "r²SCAN", "starting_structure": "a calculated one from the Alexandria database"}, "ground_state": {"method": "r²SCAN", "program": "our DFT code", "energy_above_hull_meV_per_atom": 22, "magnetic_order": "none"}, "run_times": {"this_property": ["Our DFT code, r²SCAN single point with Bader charges (12 atoms, 384 k-points): 33 s on 4 vCPUs (AMD EPYC)."]}}